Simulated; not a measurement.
{"formula": "NiCoPdS4", "space_group": "Imma", "property": "Bader charges", "method": {"name": "r²SCAN, with Bader's analysis of the density", "program": "our DFT code", "known_error": "In our tests on over 100 crystals, our DFT code's and VASP's mean charges of an element differed by 0.01 e in the median, and by about 0.3 e at most, in perchlorates, where our DFT code's match a calculation with all the electrons."}, "notes": ["A Bader charge is not an oxidation state: in a salt it's usually smaller, and in an alloy it also counts how the atoms share the space.", "Our own script averages the atoms' charges, and gives any maximum of the density on a bond between two like atoms of a non-metal or metalloid to those atoms.", "Electrons between the atoms, as in an electride, count as an atom's unless the density has a maximum there."], "values": {"mean_charges_e": {"Ni": 0.71, "Co": 0.77, "Pd": 0.32, "S": -0.45}, "mean_basin_volumes_Å3": {"Ni": 9.4, "Co": 9.1, "Pd": 18.9, "S": 18.1}}, "structure": {"cell": {"a": 6.706, "b": 6.844, "c": 9.568}, "sites": [["Ni", "4a", 0, 0, 0], ["Co", "4c", 0.25, 0.25, 0.25], ["Pd", "4e", 0, 0.25, 0.628], ["S", "8h", 0, 0.0322, 0.2371], ["S", "8i", 0.2231, 0.25, 0.016]], "relaxed_in": "r²SCAN", "starting_structure": "a calculated one from the Alexandria database"}, "ground_state": {"method": "r²SCAN", "program": "our DFT code", "energy_above_hull_meV_per_atom": 33, "magnetic_order": "none"}, "run_times": {"this_property": ["Our DFT code, r²SCAN single point with Bader charges (14 atoms, 432 k-points): 15 s on 16 vCPUs (AMD EPYC)."]}}